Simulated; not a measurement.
{"formula": "Li2MgHfSe4", "space_group": "P2/m", "property": "relaxed structure and formation energy", "method": {"name": "r²SCAN", "program": "dft", "known_error": "On compounds other than oxides and halides in our tests, it missed measured formation enthalpies by 0.06 eV per atom and volumes by 1.6% on average. Its competing phases and elements may have used any of our builds. Put on one zero, their energies agreed within 0.13 meV per atom in nine of ten, but about one magnetic run in fifty ended in another state."}, "notes": ["A learned potential took the relaxation's first steps, and DFT finished it. No distortion of lower symmetry was looked for, except any that an order of spins or orbitals brings, so the crystal may be unstable against one.", "The values with spin–orbit coupling rest on a further run, with no atom moved. All the others leave it out.", "The hull is built from a list of measured and predicted phases of these elements, in the same method. Most of those were relaxed by a learned potential and then loosely by DFT, which in a few left the potential's cell as it was.", "In our tests the cohesive energies of 22 transition metals missed by 0.4 eV per atom on average, and a compound carries its elements' errors in proportion.", "A label such as Li1 counts that element's sites, in the structure's order.", "The formation energy is relative to bcc Li, hcp Mg, hcp Hf and trigonal Se.", "Our list of phases has no other structure of this formula, so none was compared.", "The gap in r²SCAN is typically 20 to 30% too narrow, by our tests.", "With spin–orbit coupling a gap in r²SCAN is usually too narrow, so it needn't be nearer the real one than the gap without."], "values": {"formation_energy_eV_per_atom": -1.498, "energy_above_hull_meV_per_atom": 17, "cohesive_energy_eV_per_atom": 4.16, "band_gap_eV": 1.11, "gap_is_direct": true, "least_direct_gap_eV": 1.11, "density_g_per_cm3": 5.39, "volume_Å3_per_atom": 20.52, "magnetic_order": "none", "formation_energy_with_spin_orbit_eV_per_atom": -1.496, "band_gap_with_spin_orbit_eV": 0.98, "least_direct_gap_with_spin_orbit_eV": 0.98, "dimensions_of_bonding": 3, "is_polar": false, "nearest_neighbours_Å": {"Hf–Se": 2.66, "Mg–Se": 2.71, "Li–Se": 2.72}, "neighbours": {"Li1": "6 Se (4 at 2.79 and 2 at 2.80 Å) [LiSe₆ octahedron]", "Li2": "6 Se (2 at 2.72 and 4 at 2.78 Å) [LiSe₆ octahedron, angles 87 to 93°]", "Mg": "6 Se (4 at 2.71 and 2 at 2.74 Å) [MgSe₆ octahedron]", "Hf": "6 Se (2 at 2.66 and 4 at 2.69 Å) [HfSe₆ octahedron]", "Se1": "1 Hf at 2.66 Å, 2 Mg at 2.71 Å and 3 Li (2 at 2.78 and 1 at 2.80 Å)", "Se2": "2 Hf at 2.69 Å, 3 Li (1 at 2.72 and 2 at 2.79 Å) and 1 Mg at 2.74 Å"}, "shortest_distances_of_other_pairs_Å": {"Li–Li": 3.85, "Mg–Mg": 3.85, "Hf–Hf": 3.85, "Mg–Hf": 3.85, "Li–Mg": 3.89, "Li–Hf": 3.89}, "lowest_mixture_of_other_formulas": [{"formula": "Li2HfSe3", "space_group": "C2/m", "share_of_atoms": 0.75, "formation_energy_eV_per_atom": -1.529, "structure_is_from": "Alexandria"}, {"formula": "MgSe", "space_group": "P6_3mc", "share_of_atoms": 0.25, "formation_energy_eV_per_atom": -1.473, "structure_is_from": "the Materials Project"}], "energy_above_that_mixture_meV_per_atom": 17}, "structure": {"cell": {"a": 6.672, "b": 3.85, "c": 6.752, "beta": 108.84}, "sites": [["Li", "1a", 0, 0, 0], ["Li", "1e", 0.5, 0.5, 0], ["Mg", "1f", 0, 0.5, 0.5], ["Hf", "1g", 0.5, 0, 0.5], ["Se", "2m", 0.2508, 0, 0.7374], ["Se", "2n", 0.2601, 0.5, 0.2575]], "relaxed_in": "r²SCAN", "before_relaxation": {"source": "a calculated one from the Alexandria database", "space_group": "P2/m", "cell": {"a": 6.694, "b": 3.858, "c": 6.778, "beta": 108.82}, "sites": [["Li", "1a", 0, 0, 0], ["Li", "1e", 0.5, 0.5, 0], ["Mg", "1f", 0, 0.5, 0.5], ["Hf", "1g", 0.5, 0, 0.5], ["Se", "2m", 0.2513, 0, 0.7388], ["Se", "2n", 0.26, 0.5, 0.2563]]}}, "notes_on_the_results": {"notes": ["Through its 6 Se, Li1 shares edges with 6 Li, 4 Mg and 2 Hf, and corners with 6 Hf. Through its 6 Se, Li2 shares edges with 6 Li, 2 Mg and 4 Hf, and corners with 6 Mg. Through its 6 Se, Mg shares edges with 6 Li, 2 Mg and 4 Hf, and corners with 6 Li. Through its 6 Se, Hf shares edges with 6 Li, 4 Mg and 2 Hf, and corners with 6 Li.", "The MgSe in the mixture lies 11 meV per atom below a measured form, which is in space group Fm-3m (COD 9008673).", "No moments survive from a start with parallel spins.", "The band gap is direct, at Γ."]}, "run_times": {"relaxation_and_ground_state": ["The learned potential PET-MAD, first guess at the structure, which DFT may not use (8 atoms): 16 s on 4 vCPUs (Intel Xeon).", "r²SCAN single point, 3 runs (8 atoms): from 3 s (36 k-points) to 9 s (240 k-points) on 4 vCPUs (AMD EPYC), summing to 20 s.", "r²SCAN relaxation (8 atoms, 54 k-points, 5 steps): 7 s on 4 vCPUs (AMD EPYC).", "r²SCAN single point with band energies, 2 runs (8 atoms, 54 k-points): 5 s (bands at 21 k-points) and 9 s (bands at 124 k-points) on 4 vCPUs (AMD EPYC).", "r²SCAN+SOC single point with band energies (8 atoms, 36 k-points, bands at 14 k-points): 10 s on 4 vCPUs (AMD EPYC).", "r²SCAN+SOC single point with band energies (8 atoms, 36 k-points, with a search for the band edges over many further k-points): 11 s on 16 vCPUs (Intel Xeon).", "Together these used 7.4 vCPU-minutes."]}}